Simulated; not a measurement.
{"material": "amorphous La₀.₇Al₀.₃O₁.₅ on monolayer WS₂", "family": "amorphous insulators on monolayer channels", "design": {"channel": "WS2", "host": "La", "guest": "Al", "share": 0.3, "nitrogen": 0}, "what": "one periodic stack of amorphous La₀.₇Al₀.₃O₁.₅ and monolayer WS₂, with two interfaces", "formula": "Al13La31W12H8O70S24", "method": "A stack is periodic, with one perfect trigonal prismatic sheet of 12 formula units between the two faces of a film of the insulator. The film was melted and quenched alone by the learned potential PET-MAD, with every mass set to 25 u, and four hydrogens on each face, which extra anions balance (two H₂O in an oxide). Restraints kept it within 21 Å, the anions apart, and each hydrogen on an anion near its face. That potential, with D3's dispersion, laid the sheet on the film and set the stack's height. Then r²SCAN+rVV10 relaxed its atoms for up to about eight steps at Γ, and r²SCAN at one other k-point lined up the sheet and the film's middle by the potentials at their atoms. The insulator's edges are medians over 6 cells of the glass alone, which PET-MAD quenched and r²SCAN relaxed. They are from PBE0 with 1/ε∞ of exact exchange, in one snapshot of PET-MAD's zero-point and 300 K vibrations. The sheet is cut from the 2H crystal, as r²SCAN+rVV10 relaxes that. Its edges are the free sheet's in HSE06, each moved as spin–orbit coupling moves r²SCAN's. The code is our DFT code, but for the crystal, the spin–orbit shifts and the glass's ε∞, which are VASP's.", "check_against_measurements": {"summary": "This method failed its check, against 20 barriers for holes by photoemission on MoS₂ and WS₂ of one or more layers. A change of insulator was 1.31 eV off (root mean square), where 0.5 was allowed and predicting no change gives 1.28. The values were 1.0 eV off, and the worst, one each of TiO₂ and ZnO, 2.5 eV. Three changes of channel on silica were 0.95 eV off, against 0.57. Six conduction edges by internal photoemission were from 0.4 eV too low to 1.4 eV too high. These figures are from before hydrogen was tethered to the anions in the melt. The channel's gap, which the barrier for electrons subtracts, is unchecked, as are the density, the permittivity and the bonds.", "properties": {}}, "caveats": ["The barriers rest on the dipoles of the film's faces, which the potential and the assumed amount of hydrogen set, and the standard errors leave that out. The potential feels no long-range field, and nothing keeps a film unpolarised. So a stack's barriers are for the film's middle, between faces whose own can differ by 2 eV. An insulator that is grown on a sheet may meet it quite differently, and its screening of the sheet's gap isn't included.", "A stack has a gap if r²SCAN gives it over 0.3 eV at its one k-point. The others are averaged in, and the mean is unsound if they are the majority.", "By our own rule, a cell is partly crystallised if its cations' strongest Bragg peak is over half a perfect crystal's. Glassy ones have 0.15 to 0.4 of it, and some lie between.", "The hybrid's gaps of these glasses can miss those of real films by about 2 eV either way. Silica's is 9.9 eV against a measured 8.9 (Afanas'ev and Stesmans, 2000).", "The quick quench leaves defects in some films, such as molecules of water, or silicon with under four anions."], "this_stack": {"electron_barrier_ev": 3.369, "hole_barrier_ev": 0.048, "r2scan_gap_at_one_k_point_ev": 1.464}, "mean_of_all_stacks": {"electron_barrier_ev": 3.271, "hole_barrier_ev": 0.147, "percent_with_a_gap": 100.0}, "partly_crystallised": false, "strongest_bragg_peak_of_the_cations": 0.191, "closest_pair_across_without_hydrogen": {"atoms": "S–O", "angstrom": 2.95}, "hydrogens_on_no_anion": 0, "oxygens_with_two_or_more_hydrogens": 0, "quench_ps": 14.4, "structure_from_learned_potential": {"lattice_angstrom": [[10.97, 0.0, 0.0], [-5.485, 9.5, 0.0], [0.0, 0.0, 25.355]], "sites_fractional": [["W", 0.162, 0.6608, 0.0596], ["S", 0.828, 0.3263, 0.9981], ["S", 0.8299, 0.3277, 0.1195], ["W", 0.328, 0.9937, 0.0594], ["S", 0.996, 0.661, 0.9973], ["S", 0.9948, 0.6596, 0.121], ["W", 0.1625, 0.1609, 0.0598], ["S", 0.8307, 0.8282, 0.9991], ["S", 0.8299, 0.8284, 0.1216], ["W", 0.3282, 0.4942, 0.0599], ["S", 0.9966, 0.1614, 0.9977], ["S", 0.9963, 0.1619, 0.121], ["W", 0.4948, 0.8279, 0.0595], ["S", 0.1628, 0.4946, 0.998], ["S", 0.1621, 0.4946, 0.1212], ["W", 0.4952, 0.3279, 0.0595], ["S", 0.1621, 0.9948, 0.9977], ["S", 0.1628, 0.9947, 0.1218], ["W", 0.6633, 0.6619, 0.0601], ["S", 0.3289, 0.3286, 0.9982], ["S", 0.3285, 0.328, 0.1213], ["W", 0.8303, 0.9948, 0.0596], ["S", 0.4957, 0.6609, 0.9995], ["S", 0.4956, 0.6622, 0.1209], ["W", 0.6617, 0.1596, 0.0591], ["S", 0.3286, 0.827, 0.9973], ["S", 0.3287, 0.8279, 0.1213], ["W", 0.8288, 0.4949, 0.0588], ["S", 0.4954, 0.1609, 0.9976], ["S", 0.4957, 0.1608, 0.121], ["W", 0.9968, 0.8276, 0.0599], ["S", 0.6616, 0.4954, 0.9979], ["S", 0.6619, 0.4949, 0.1202], ["W", 0.9968, 0.3277, 0.0593], ["S", 0.6625, 0.9932, 0.9977], ["S", 0.6625, 0.9932, 0.1203], ["La", 0.6032, 0.6992, 0.4018], ["O", 0.0991, 0.9482, 0.3866], ["O", 0.2842, 0.1779, 0.293], ["La", 0.9792, 0.0659, 0.4212], ["La", 0.9836, 0.7111, 0.4203], ["La", 0.2114, 0.6839, 0.8678], ["Al", 0.6816, 0.9686, 0.4701], ["O", 0.7487, 0.6094, 0.3918], ["La", 0.2785, 0.9185, 0.7149], ["La", 0.3608, 0.4219, 0.8208], ["O", 0.5669, 0.7699, 0.643], ["La", 0.0068, 0.2295, 0.5645], ["O", 0.6828, 0.709, 0.2588], ["O", 0.7126, 0.8707, 0.7289], ["O", 0.2934, 0.1816, 0.5215], ["O", 0.1003, 0.2713, 0.4832], ["La", 0.9734, 0.2977, 0.7914], ["O", 0.9404, 0.4687, 0.4016], ["La", 0.7253, 0.9511, 0.2852], ["O", 0.2888, 0.206, 0.8755], ["O", 0.3911, 0.4973, 0.4352], ["La", 0.6332, 0.3015, 0.7381], ["O", 0.2065, 0.9028, 0.8536], ["O", 0.8182, 0.7279, 0.647], ["La", 0.0679, 0.0173, 0.8294], ["O", 0.0596, 0.7746, 0.5073], ["O", 0.0435, 0.8576, 0.7477], ["La", 0.7312, 0.5432, 0.3037], ["O", 0.8816, 0.3595, 0.7149], ["La", 0.6112, 0.6176, 0.7064], ["O", 0.646, 0.9734, 0.5372], ["O", 0.9555, 0.997, 0.5859], ["La", 0.9361, 0.946, 0.6827], ["O", 0.4363, 0.6693, 0.5434], ["O", 0.6757, 0.083, 0.6903], ["O", 0.9825, 0.5989, 0.819], ["La", 0.3548, 0.8226, 0.3467], ["O", 0.5872, 0.2767, 0.542], ["O", 0.4623, 0.379, 0.7381], ["O", 0.6578, 0.7437, 0.8962], ["O", 0.5728, 0.3063, 0.3301], ["O", 0.868, 0.7799, 0.8291], ["O", 0.338, 0.5587, 0.8903], ["O", 0.4339, 0.0964, 0.7717], ["O", 0.2913, 0.926, 0.2817], ["Al", 0.4404, 0.1675, 0.5019], ["Al", 0.506, 0.6234, 0.2782], ["La", 0.5891, 0.0955, 0.5953], ["O", 0.4855, 0.1987, 0.4353], ["O", 0.2004, 0.0502, 0.66], ["La", 0.3089, 0.6478, 0.6207], ["La", 0.9233, 0.5744, 0.6644], ["Al", 0.8465, 0.3261, 0.2397], ["La", 0.4782, 0.1414, 0.2652], ["O", 0.5252, 0.8689, 0.4322], ["O", 0.7442, 0.4093, 0.2242], ["Al", 0.0343, 0.6305, 0.5467], ["La", 0.1565, 0.9661, 0.5692], ["O", 0.8198, 0.9268, 0.3558], ["O", 0.5068, 0.7566, 0.3164], ["Al", 0.6785, 0.4345, 0.5784], ["O", 0.4273, 0.9042, 0.6508], ["La", 0.0956, 0.9445, 0.2981], ["O", 0.9784, 0.0666, 0.2538], ["O", 0.8847, 0.0744, 0.826], ["O", 0.0079, 0.352, 0.2238], ["O", 0.165, 0.5306, 0.3297], ["O", 0.8348, 0.2472, 0.6079], ["O", 0.8622, 0.5269, 0.5685], ["O", 0.989, 0.6696, 0.3214], ["O", 0.6645, 0.3905, 0.6471], ["O", 0.7974, 0.1291, 0.4407], ["O", 0.4871, 0.5017, 0.3258], ["La", 0.1583, 0.3375, 0.2782], ["La", 0.1448, 0.4555, 0.4266], ["La", 0.6978, 0.7805, 0.5668], ["O", 0.5991, 0.5343, 0.5614], ["O", 0.1618, 0.233, 0.7784], ["Al", 0.7056, 0.6466, 0.853], ["La", 0.3715, 0.4289, 0.5252], ["O", 0.7956, 0.577, 0.7421], ["La", 0.6433, 0.8802, 0.8175], ["Al", 0.8494, 0.218, 0.6744], ["O", 0.1293, 0.2625, 0.3688], ["O", 0.4525, 0.8787, 0.8613], ["La", 0.6976, 0.2374, 0.3891], ["Al", 0.2883, 0.631, 0.7413], ["O", 0.7099, 0.4967, 0.8699], ["La", 0.3755, 0.2951, 0.3759], ["O", 0.5755, 0.0477, 0.3264], ["O", 0.9705, 0.4315, 0.887], ["O", 0.1337, 0.5568, 0.5229], ["O", 0.7113, 0.1438, 0.2287], ["Al", 0.9998, 0.5159, 0.3344], ["La", 0.2517, 0.2877, 0.6869], ["Al", 0.5703, 0.8907, 0.6926], ["O", 0.581, 0.63, 0.8044], ["O", 0.3402, 0.5364, 0.6999], ["O", 0.1262, 0.7268, 0.6045], ["La", 0.4317, 0.0697, 0.8599], ["O", 0.3858, 0.0014, 0.5327], ["O", 0.7616, 0.8599, 0.4709], ["O", 0.2288, 0.3835, 0.6023], ["O", 0.4431, 0.8029, 0.7469], ["O", 0.8533, 0.3648, 0.3072], ["O", 0.1704, 0.6643, 0.7063], ["O", 0.9899, 0.1875, 0.6843], ["O", 0.7507, 0.2939, 0.8169], ["Al", 0.93, 0.7014, 0.7833], ["La", 0.3452, 0.7907, 0.4955], ["Al", 0.8371, 0.4542, 0.8517], ["O", 0.2154, 0.719, 0.4194], ["O", 0.3677, 0.5327, 0.2334], ["O", 0.2142, 0.53, 0.7982], ["H", 0.369, 0.5692, 0.1988], ["H", 0.7357, 0.4382, 0.1891], ["H", 0.7089, 0.1181, 0.192], ["H", 0.9822, 0.0824, 0.2161], ["H", 0.7156, 0.7879, 0.9266], ["H", 0.9464, 0.3699, 0.9169], ["H", 0.4198, 0.6096, 0.9125], ["H", 0.2871, 0.2238, 0.9128]]}, "structure_after_r2scan": {"lattice_angstrom": [[10.97, 0.0, 0.0], [-5.485, 9.5, 0.0], [0.0, 0.0, 25.355]], "sites_fractional": [["W", 0.1614, 0.6601, 0.0591], ["S", 0.8272, 0.3274, 0.9971], ["S", 0.8295, 0.3272, 0.1193], ["W", 0.328, 0.9943, 0.059], ["S", 0.9953, 0.6615, 0.997], ["S", 0.9949, 0.6598, 0.1213], ["W", 0.1619, 0.161, 0.0594], ["S", 0.8319, 0.8289, 0.9988], ["S", 0.8302, 0.8295, 0.1217], ["W", 0.3285, 0.4958, 0.0597], ["S", 0.9965, 0.1616, 0.9966], ["S", 0.9957, 0.1629, 0.1209], ["W", 0.4944, 0.8267, 0.0586], ["S", 0.1634, 0.4951, 0.997], ["S", 0.1608, 0.4941, 0.1214], ["W", 0.4951, 0.3283, 0.0591], ["S", 0.1617, 0.9946, 0.9972], ["S", 0.163, 0.9952, 0.1218], ["W", 0.6621, 0.6627, 0.0597], ["S", 0.3285, 0.3293, 0.9979], ["S", 0.3285, 0.3281, 0.1215], ["W", 0.8303, 0.9957, 0.0589], ["S", 0.4949, 0.6602, 0.9981], ["S", 0.4956, 0.6628, 0.1216], ["W", 0.6613, 0.1603, 0.0584], ["S", 0.3276, 0.827, 0.9968], ["S", 0.3283, 0.8273, 0.1209], ["W", 0.8279, 0.4949, 0.0586], ["S", 0.4944, 0.1613, 0.9968], ["S", 0.4956, 0.161, 0.1209], ["W", 0.9972, 0.8283, 0.0598], ["S", 0.6608, 0.496, 0.9973], ["S", 0.6608, 0.4956, 0.1205], ["W", 0.9964, 0.3287, 0.0586], ["S", 0.6622, 0.9934, 0.9965], ["S", 0.6616, 0.9927, 0.1196], ["La", 0.5941, 0.6901, 0.4023], ["O", 0.1082, 0.9518, 0.3891], ["O", 0.2779, 0.1812, 0.2931], ["La", 0.98, 0.0629, 0.4233], ["La", 0.9777, 0.7098, 0.4205], ["La", 0.2191, 0.6879, 0.8649], ["Al", 0.6778, 0.9646, 0.4676], ["O", 0.7388, 0.5992, 0.3919], ["La", 0.2779, 0.9148, 0.7122], ["La", 0.3638, 0.4228, 0.8192], ["O", 0.5705, 0.771, 0.6426], ["La", 0.01, 0.2305, 0.5663], ["O", 0.6729, 0.7077, 0.256], ["O", 0.7142, 0.8691, 0.729], ["O", 0.2886, 0.1792, 0.5199], ["O", 0.0893, 0.2641, 0.4834], ["La", 0.9769, 0.2983, 0.7904], ["O", 0.9348, 0.4678, 0.4015], ["La", 0.7227, 0.953, 0.2906], ["O", 0.3018, 0.2079, 0.8741], ["O", 0.386, 0.4896, 0.435], ["La", 0.635, 0.3011, 0.7374], ["O", 0.2131, 0.902, 0.8529], ["O", 0.8222, 0.7266, 0.6475], ["La", 0.0744, 0.0185, 0.8276], ["O", 0.0535, 0.7698, 0.5081], ["O", 0.044, 0.8557, 0.7482], ["La", 0.7268, 0.5472, 0.3032], ["O", 0.8827, 0.3584, 0.7159], ["La", 0.6137, 0.615, 0.7049], ["O", 0.6505, 0.9776, 0.535], ["O", 0.9529, 0.9942, 0.5854], ["La", 0.9368, 0.9455, 0.6825], ["O", 0.4369, 0.6686, 0.542], ["O", 0.6787, 0.0821, 0.6903], ["O", 0.9846, 0.5982, 0.8203], ["La", 0.3443, 0.819, 0.3472], ["O", 0.5812, 0.2772, 0.5442], ["O", 0.4632, 0.3772, 0.7401], ["O", 0.6596, 0.7424, 0.8984], ["O", 0.5732, 0.3101, 0.3292], ["O", 0.8716, 0.7809, 0.8311], ["O", 0.3439, 0.5595, 0.8948], ["O", 0.4358, 0.0925, 0.769], ["O", 0.2834, 0.9262, 0.2816], ["Al", 0.4378, 0.1671, 0.5025], ["Al", 0.4981, 0.6248, 0.2774], ["La", 0.5908, 0.0943, 0.5944], ["O", 0.4863, 0.2024, 0.4364], ["O", 0.1993, 0.0485, 0.6592], ["La", 0.3109, 0.6456, 0.62], ["La", 0.9261, 0.5754, 0.6652], ["Al", 0.8498, 0.3239, 0.2396], ["La", 0.4736, 0.1399, 0.2674], ["O", 0.5187, 0.8629, 0.4316], ["O", 0.7559, 0.4156, 0.2241], ["Al", 0.0331, 0.6275, 0.5476], ["La", 0.1547, 0.9639, 0.5685], ["O", 0.8365, 0.9162, 0.3521], ["O", 0.5027, 0.7572, 0.3172], ["Al", 0.679, 0.4358, 0.5798], ["O", 0.4309, 0.9046, 0.6502], ["La", 0.0863, 0.9482, 0.3013], ["O", 0.9719, 0.0723, 0.2542], ["O", 0.8902, 0.0753, 0.8271], ["O", 0.0078, 0.3478, 0.2179], ["O", 0.1631, 0.5319, 0.3294], ["O", 0.8366, 0.2505, 0.6084], ["O", 0.8624, 0.5233, 0.5704], ["O", 0.983, 0.6669, 0.3215], ["O", 0.6628, 0.3949, 0.6486], ["O", 0.7908, 0.1196, 0.4342], ["O", 0.4783, 0.4994, 0.3236], ["La", 0.1557, 0.3355, 0.2819], ["La", 0.1384, 0.4518, 0.4286], ["La", 0.701, 0.7837, 0.5657], ["O", 0.6048, 0.5388, 0.5613], ["O", 0.1626, 0.2328, 0.7781], ["Al", 0.71, 0.6463, 0.8549], ["La", 0.3773, 0.4288, 0.5257], ["O", 0.796, 0.5751, 0.7445], ["La", 0.6508, 0.8801, 0.8164], ["Al", 0.8506, 0.2181, 0.6745], ["O", 0.1246, 0.26, 0.3699], ["O", 0.4601, 0.8789, 0.8627], ["La", 0.6961, 0.2418, 0.39], ["Al", 0.2923, 0.6312, 0.7408], ["O", 0.7204, 0.5019, 0.8758], ["La", 0.3736, 0.2937, 0.3775], ["O", 0.5704, 0.0487, 0.3271], ["O", 0.9731, 0.4281, 0.8873], ["O", 0.1313, 0.553, 0.5231], ["O", 0.7092, 0.1436, 0.2286], ["Al", 0.9966, 0.5149, 0.3349], ["La", 0.2545, 0.2868, 0.6864], ["Al", 0.5718, 0.8904, 0.6922], ["O", 0.5846, 0.6283, 0.8067], ["O", 0.3447, 0.5357, 0.7006], ["O", 0.1295, 0.7253, 0.6045], ["La", 0.4417, 0.0729, 0.8558], ["O", 0.3854, 0.0014, 0.5323], ["O", 0.7585, 0.8567, 0.4686], ["O", 0.2353, 0.3859, 0.6027], ["O", 0.4456, 0.8027, 0.7471], ["O", 0.8608, 0.3571, 0.307], ["O", 0.1716, 0.6616, 0.7066], ["O", 0.9924, 0.1893, 0.684], ["O", 0.7457, 0.2909, 0.8193], ["Al", 0.9318, 0.7012, 0.7846], ["La", 0.3407, 0.7886, 0.4954], ["Al", 0.8395, 0.4529, 0.8525], ["O", 0.2073, 0.7139, 0.42], ["O", 0.3562, 0.5386, 0.2326], ["O", 0.219, 0.5318, 0.7983], ["H", 0.318, 0.5874, 0.2134], ["H", 0.7525, 0.4509, 0.1899], ["H", 0.7102, 0.1133, 0.1929], ["H", 0.9713, 0.1066, 0.2191], ["H", 0.7291, 0.8004, 0.924], ["H", 0.9447, 0.3532, 0.9125], ["H", 0.4398, 0.6289, 0.9038], ["H", 0.3038, 0.2317, 0.9109]]}, "definitions": "The barrier for holes is the channel's valence edge less the insulator's, and that for electrons is the insulator's conduction edge less the channel's. By our own rule, the glass's valence edge passes over one filled level for every 20 anions, which in oxides usually puts it 0.2 to 0.7 eV under the highest, and with nitrogen can put it further. Its conduction edge passes over up to as many empty levels that are spread over fewer than ten atoms.", "run_times": ["r²SCAN and HSE06 on the channel in our DFT code, 2 runs (3 to 12 atoms): 22 to 28 s each on 16 vCPUs (AMD EPYC, Intel Xeon).", "melt, quench and vibrations of the glass with PET-MAD, 6 runs (100 atoms): 1,392 to 1,941 s each on 4 vCPUs (AMD EPYC).", "r²SCAN relaxation of the glass in our DFT code, 6 runs (100 atoms): 110 to 1,092 s each on 16 vCPUs (AMD EPYC, Intel Xeon).", "levels of the glass in our DFT code, once with HSE06 and twice with dielectric-dependent PBE0, 6 runs (100 atoms): 223 to 820 s each on 16 vCPUs (AMD EPYC, Intel Xeon).", "melt and quench of the film with PET-MAD, 16 runs (122 atoms): 1,803 to 2,709 s each on 4 vCPUs (AMD EPYC).", "relaxation of the sheet on the film with PET-MAD and D3, 16 runs (158 atoms): 371 to 807 s each on 4 vCPUs (AMD EPYC).", "r²SCAN+rVV10 relaxation of the stack in our DFT code, 16 runs (158 atoms): 86 to 162 s each on 16 vCPUs (AMD EPYC)."]}